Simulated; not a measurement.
{"formula": "LaNi3Ge2", "space_group": "P6_3/mmc", "property": "Bader charges", "method": {"name": "r²SCAN, with Bader's analysis of the density", "program": "our DFT code", "known_error": "In our tests on over 100 crystals, our DFT code's and VASP's mean charges of an element differed by 0.01 e in the median, and by about 0.3 e at most, in perchlorates, where our DFT code's match a calculation with all the electrons."}, "notes": ["Sites are numbered by element in the order of the structure's list, and are given only where an element's atoms differ by 0.05 e or more.", "A Bader charge is not an oxidation state: in a salt it's usually smaller, and in an alloy it also counts how the atoms share the space.", "Our own script averages the atoms' charges, and gives any maximum of the density on a bond between two like atoms of a non-metal or metalloid to those atoms.", "Electrons between the atoms, as in an electride, count as an atom's unless the density has a maximum there."], "values": {"mean_charges_e": {"La": 1.48, "Ni": -0.24, "Ge": -0.38}, "charges_of_unlike_sites_e": {"Ni1": 0.0, "Ni2": -0.36}, "mean_basin_volumes_Å3": {"La": 22.3, "Ni": 13.1, "Ge": 17.7}}, "structure": {"cell": {"a": 4.032, "c": 13.778}, "sites": [["La", "2b", 0, 0, 0.25], ["Ni", "2a", 0, 0, 0], ["Ni", "4f", "1/3", "2/3", 0.0725], ["Ge", "4f", "1/3", "2/3", 0.5995]], "relaxed_in": "r²SCAN", "starting_structure": "a calculated one from the Alexandria database"}, "ground_state": {"method": "r²SCAN", "program": "our DFT code", "energy_above_hull_meV_per_atom": 11, "magnetic_order": "none"}, "run_times": {"this_property": ["Our DFT code, r²SCAN single point with Bader charges (12 atoms, 576 k-points): 30 s on 4 vCPUs (AMD EPYC)."]}}